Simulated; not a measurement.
{"formula": "CsMnSb", "space_group": "P4/nmm", "property": "relaxed structure and formation energy", "method": {"name": "r²SCAN+rVV10", "program": "dft", "known_error": "On compounds with a large volume per atom in our tests, it missed measured formation enthalpies by 0.06 eV per atom and volumes by 1.7% on average. Its competing phases and elements may have used one too. Put on one zero, their energies agreed within 0.13 meV per atom in nine of ten, but about one magnetic run in fifty ended in another state."}, "notes": ["A learned potential took the relaxation's first steps, and DFT finished it. No distortion of lower symmetry was looked for, except any that an order of spins or orbitals brings, so the crystal may be unstable against one.", "The values with spin–orbit coupling rest on a further run, with no atom moved and the spins started along c. All the others leave it out.", "The hull is built from a list of measured and predicted phases of these elements, in the same method. Most of those were relaxed by a learned potential and then loosely by DFT, which in a few left the potential's cell as it was.", "In our tests the cohesive energies of 22 transition metals missed by 0.4 eV per atom on average, and a compound carries its elements' errors in proportion.", "Our list of phases has no other structure of this formula, so none was compared.", "Its gap is called direct or indirect in the zone of the magnetic cell, which is twice as large as the crystal's primitive cell and folds its bands.", "Without a U, the gap in r²SCAN+rVV10 of a compound with moments on an open d shell can be several times too narrow.", "With spin–orbit coupling a gap in r²SCAN+rVV10 is usually too narrow, so it needn't be nearer the real one than the gap without.", "r²SCAN+rVV10 can choose the wrong magnetic order, or give one to a crystal that really has none."], "structure": {"origin_choice": 2, "cell": {"a": 4.726, "c": 8.914}, "sites": [["Cs", "2c", 0.25, 0.25, 0.358], ["Mn", "2a", 0.75, 0.25, 0], ["Sb", "2c", 0.25, 0.25, 0.8306]], "relaxed_in": "r²SCAN+rVV10", "before_relaxation": {"source": "a calculated one from the Materials Project", "space_group": "P4/nmm", "origin_choice": 2, "cell": {"a": 4.808, "c": 9.358}, "sites": [["Cs", "2c", 0.25, 0.25, 0.3427], ["Mn", "2a", 0.75, 0.25, 0], ["Sb", "2c", 0.25, 0.25, 0.8411]]}}, "values": {"formation_energy_eV_per_atom": -0.538, "energy_above_hull_meV_per_atom": 0, "cohesive_energy_eV_per_atom": 2.88, "band_gap_eV": 0.98, "gap_is_direct": true, "least_direct_gap_eV": 0.98, "density_g_per_cm3": 5.16, "volume_Å3_per_atom": 33.18, "magnetic_order": "antiferromagnetic", "kind_of_order_is_decided_in_this_method": true, "net_moment_μB_per_formula_unit": 0.0, "formation_energy_with_spin_orbit_eV_per_atom": -0.539, "band_gap_with_spin_orbit_eV": 0.87, "dimensions_of_bonding": 3, "is_polar": false, "nearest_neighbours_Å": {"Mn–Sb": 2.8, "Cs–Sb": 3.74}, "neighbours": {"Cs": "5 Sb (4 at 3.74 and 1 at 4.21 Å), 4 Mn at 3.97 Å and 4 Cs at 4.19 Å [1 more Sb at 4.70 Å]", "Mn": "4 Sb at 2.80 Å, 4 Mn at 3.34 Å and 4 Cs at 3.97 Å", "Sb": "4 Mn at 2.80 Å and 5 Cs (4 at 3.74 and 1 at 4.21 Å) [1 more Cs at 4.70 Å]"}, "lowest_mixture_of_other_formulas": [{"formula": "CsMn4Sb3", "space_group": "P4/mmm", "share_of_atoms": 0.533, "formation_energy_eV_per_atom": -0.341, "structure_is_from": "our own calculations"}, {"formula": "Cs2Sb", "space_group": "Pnma", "share_of_atoms": 0.4, "formation_energy_eV_per_atom": -0.616, "structure_is_from": "the Materials Project"}, {"formula": "Mn", "share_of_atoms": 0.067}], "energy_above_that_mixture_meV_per_atom": -110}, "measured": ["The measured ordered moment of its Mn atoms is 4.31 μB, at 10 K, by neutron diffraction (quoted by Schucht et al., Zeitschrift für anorganische und allgemeine Chemie, 1999). The order that was measured isn't listed here, so this moment says nothing for or against the calculated order.", "An ordered moment that is measured by neutrons includes the orbital part, and in an antiferromagnet is lowered by zero-point fluctuations of the spins, while a calculated one is the spin within a sphere."], "notes_on_the_results": {"notes": ["The formation energy is relative to bcc Cs, antiferromagnetic δ-Mn (lower in r²SCAN+rVV10 than its usual form) and rhombohedral Sb."]}, "run_times": {"relaxation_and_ground_state": ["r²SCAN+rVV10 single point, 5 runs (6 atoms, spin-polarised): from 9 s (75 k-points) to 20 s (400 k-points) on 4 vCPUs (AMD EPYC), summing to 69 s.", "r²SCAN+rVV10 single point, 7 runs (12 atoms, spin-polarised): from 7 s to 13 s (both of those: 128 k-points, light settings) on 16 vCPUs, summing to 64 s.", "r²SCAN+rVV10 relaxation, 3 runs (spin-polarised): from 8 s (12 atoms, 50 k-points, 2 steps) to 13 s (6 atoms, 192 k-points, 6 steps) on 16 vCPUs (AMD EPYC), summing to 31 s.", "r²SCAN+rVV10 single point with band energies, 6 runs (12 atoms, 128 k-points, spin-polarised): from 11 s (bands at 6 k-points) to 21 s (bands at 44 k-points) on 16 vCPUs (AMD EPYC), summing to 84 s.", "r²SCAN+rVV10 single point with band energies (12 atoms, 32 k-points, bands at 9 k-points, spin-polarised): 24 s on 4 vCPUs (AMD EPYC).", "r²SCAN+rVV10+SOC single point with band energies, 2 runs (12 atoms, 32 k-points): 98 s (bands at 9 k-points) and 5.2 min (with a search for the band edges over many further k-points) on 16 vCPUs (AMD EPYC).", "Together these used 2.7 vCPU-hours."]}}